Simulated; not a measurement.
{"formula": "Pt6Zn5Ga", "space_group": "Immm", "property": "optical response and colour of a metal", "method": {"name": "r²SCAN", "program": "dft", "known_error": "In our tests on 21 metals, its reflectance near 633 nm missed the measured one by 4 percentage points in the median, but by 19 to 28 in copper, TiN and AuAl₂, and in an earlier test by 38 in VN."}, "notes": ["The spectrum is that of independent particles, without local fields or spin–orbit coupling. The free electrons' damping isn't calculated, but taken as 0.1 eV. The transitions between bands are smeared by 0.1 eV, and their lifetimes, which would smooth peaks and dips, are left out.", "A reflectance is a flat surface's at normal incidence, and the colour is that of its mirror reflection in daylight. They and ε are means over polarisations. The film is free-standing and has that mean ε, and the sunlight is AM1.5G. The sphere is far smaller than the wavelength, and a value for a range is a mean over photon energy.", "The lowest plasmon is taken as the first energy at which ε₁ rises through zero with an ε₂ under 2, or under 5 if that zero is sharp. The strongest peak of energy loss can lie far higher. Over 8 eV ε₁ often grazes zero, so the plasmon can be many eV wide, and another zero could have counted. Its energy hasn't been tested against measurement."], "structure": {"cell": {"a": 4.029, "b": 7.017, "c": 12.081}, "sites": [["Pt", "4g", 0, 0.2593, 0], ["Pt", "8l", 0, 0.2452, 0.3342], ["Zn", "2b", 0, 0.5, 0.5], ["Zn", "4i", 0, 0, 0.1629], ["Zn", "4j", 0.5, 0, 0.3262], ["Ga", "2c", 0.5, 0.5, 0]], "relaxed_in": "r²SCAN", "starting_structure": "a calculated one from the Alexandria database"}, "values": {"unscreened_plasma_energy_of_free_electrons_eV": 7.04, "least_unscreened_plasma_energy_over_polarisations_eV": 5.96, "polarisation_of_plasmon_and_onset": "along b", "lowest_plasmon_eV": 16.13, "interband_onset_eV": null, "reflectance_percent": {"450 nm": 49, "550 nm": 54, "633 nm": 58, "650 nm": 58}, "permittivity_at_633_nm": {"ε1": -4.9, "ε2": 13}, "interband_ε2": {"0.5 eV": 28, "0.75 eV": 12, "1 eV": 12, "1.25 eV": 16, "1.5 eV": 14, "2 eV": 12, "3 eV": 10, "5 eV": 6.3}, "plasmonic_quality_−ε1/ε2_at_633_nm": 0.38, "colour_CIELAB": {"L*": 79, "a*": 1, "b*": 5, "C*": 5}, "sunlight_absorbed_by_an_opaque_piece_percent": 35, "daylight_through_a_10_nm_film_percent": 34, "width_of_hyperbolic_range_eV": 0.0, "absorption_of_a_small_sphere_in_water_um2_per_um3": {"400 to 700 nm": 20, "700 to 1350 nm": 5.9}, "mean_interband_ε2_from_800_to_2500_nm": 14}, "ground_state": {"method": "r²SCAN", "program": "dft", "energy_above_hull_meV_per_atom": 4, "magnetic_order": "none"}, "notes_on_the_results": {"notes": ["The free electrons' plasma energy is 7.04 eV (6.3 along a, 8.6 along b and 6.0 along c). The plasmon is given for light polarised along b, where the crystal conducts best. That polarisation's ε₁ first rises through zero at 4.80 eV, but with an ε₂ of 4.8 that is too damped to count as a plasmon. With such a loss a zero counts only if its width is under a fifth of its energy, and this one's width is 2.21 eV. The lowest zero that is sharp, or has little loss, is the plasmon at 16.13 eV.", "Up to 8 eV, the mean ε₂ of the transitions between bands has a local peak of 16 at 1.3 eV. For light polarised along b, the ε₂ of the transitions between bands is already over 1 at 0.3 eV, the lowest energy that is looked at, so no onset is given. A clear window, in which it stays under 1 just above the plasmon, is looked for only where the plasmon lies under 5 eV.", "At 633 nm, by axis, ε is −0.28 + 14i along a, −14 + 10i along b and −0.33 + 14i along c. Depending on the polarisation, it reflects 48% along a, 76% along b and 48% along c, a contrast of 27 points by the unrounded values.", "The absorption of a small sphere of it in water has no strong, clear peak between 0.5 and 5 eV, but rises to 56 μm² per μm³ by 5 eV. The sphere's plasmon needs ε₁ near −3.5 and a small ε₂.", "From 2.01 eV to 3.75 eV, ε₁ is negative for one polarisation and positive for another, and that is the widest of several such stretches. But to count as hyperbolic it has to be larger in size than ε₂ in both, and no such range is 0.05 eV wide. Within that stretch it comes nearest at 3.24 eV, where ε is 1.2 + 11i along a, −1.3 + 7.8i along b and 0.65 + 11i along c."]}, "run_times": {"this_property": ["r²SCAN single point with independent-particle optics (12 atoms, 432 k-points, 176 bands, k·p interpolation between the k-points): 5.0 min on 4 vCPUs (AMD EPYC)."]}}